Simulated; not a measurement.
{"formula": "Ba2Lu2O5", "space_group": "P4/mmm", "property": "large polarons", "method": {"name": "r²SCAN, by Fröhlich's model and Feynman's solution of it, from the band masses, the Born charges and the vibrations at Γ", "program": "dft", "known_error": "In our tests on six simple semiconductors and halides, the electrons' coupling lay within 20% of the value that follows from measurements in five (listed by Devreese, arXiv:cond-mat/0004497) and was half of it in CuCl (whose measured phonon we took from memory), and holes, edges of d or f bands and compounds of Pb, Bi or Po weren't tested."}, "notes": ["The remaining notes are on the crystal's structure and ground state.", "The gap in r²SCAN is typically 20 to 30% too narrow, by our tests."], "caution": "The crystal's structure or ground state is in some doubt; see the notes after the results.", "structure": {"cell": {"a": 4.307, "c": 8.331}, "sites": [["Ba", "1a", 0, 0, 0], ["Ba", "1b", 0, 0, 0.5], ["Lu", "2h", 0.5, 0.5, 0.2465], ["O", "1c", 0.5, 0.5, 0], ["O", "4i", 0, 0.5, 0.2869]], "relaxed_in": "r²SCAN", "starting_structure": "a calculated one from the Open Quantum Materials Database"}, "values": {"electron_frohlich_coupling": null, "electron_polaron_binding_meV": null, "electron_polaron_mass_m_e": null, "hole_frohlich_coupling": null, "hole_polaron_binding_meV": null, "hole_polaron_mass_m_e": null, "mean_longitudinal_polar_phonon_meV": null}, "ground_state": {"method": "r²SCAN", "program": "dft", "energy_above_hull_meV_per_atom": 68, "magnetic_order": "none"}, "notes_on_the_results": {"notes": ["A vibration at Γ is too near zero to tell whether the crystal would distort. It lies at 12i cm⁻¹, and its kinetic energy is 67% Ba, 20% O and 12% Lu. The model can't be solved with that vibration. ε∞, which doesn't depend on the vibrations, is 4.02.", "The remaining notes are on the crystal's structure and ground state.", "Another structure of this formula, one built by analogy in space group Pbam, lies 38 meV per atom below the crystal."]}, "run_times": {"this_property": ["r²SCAN DFPT Γ-point phonons, permittivity and Born charges with their ground state (9 atoms, 100 k-points, further k-points of its own for the field's response): 25 s on 16 vCPUs (AMD EPYC).", "r²SCAN single point with band energies, 4 runs (9 atoms, 64 k-points): from 9 s (bands at 3 k-points) to 16 s (bands at 49 k-points) on 4 vCPUs (AMD EPYC), summing to 49 s.", "Together these used 9.9 vCPU-minutes."]}}